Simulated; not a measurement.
{"formula": "SrCdInBr5", "space_group": "C2/c", "property": "orbital make-up of the electronic states", "method": {"name": "r²SCAN+rVV10, with Löwdin's projections of the states", "program": "our DFT code", "known_error": "In our tests on 61 crystals, our DFT code and VASP agreed within 0.05 eV on a centre and 1 point on a share nine times in ten, but another choice of orbitals often changes a share by 10 to 60% of itself, and typically moves a centre by 0.1 eV, or by 0.3 for an early metal's d and 0.7 for a metal's p."}, "notes": ["Our DFT code projects the states on free atoms' orbitals, made orthogonal by Löwdin's method, and our own script averages over energy, so counts and shares are approximate.", "A shell's centre is the mean energy of the middle 80% of its filled states, over all its element's atoms, and its marks are the means around their 10% and 90% points. Its count includes its share of the bonds, so a formally empty shell has one too.", "In our tests against measurement (in arXiv:1505.05245 and arXiv:2007.11150), r²SCAN put the d states of Zn and Cd 1.6 to 3.2 eV too high.", "Energies are from the valence-band top, and states are counted down to −17 eV. A shell may have gaps between its marks, so its centre is a mean and needn't be a level. Weight in a distant band can pull a mark far out, and the centre too.", "The shares of the highest filled and the lowest empty state are means over any states that are degenerate with them. Those within 0.3 eV can differ, since a flatter band nearby can outweigh that state.", "The empty d shell of Sr is projected on for the shares, and not for the counts.", "The d shell of Sr is wide enough to take in part of the neighbours' states, so its weight in the filled states can be too high.", "These states are calculated without spin–orbit coupling, which would split Br 4p and In 5p.", "The remaining notes are on the crystal's structure and ground state.", "The gap of a halide in r²SCAN+rVV10 is typically 25 to 35% too narrow, by our tests."], "caution": "Some of these results are doubtful; see the notes after them.", "values": {"filled_shells": {"Cd 4d": {"electrons_per_atom": 10.0, "centre_eV": -7.78, "lower_mark_eV": -7.8, "upper_mark_eV": -7.6}, "In 5s": {"electrons_per_atom": 2.0, "centre_eV": -2.0, "lower_mark_eV": -4.0, "upper_mark_eV": -0.1}, "In 5p": {"electrons_per_atom": 0.8, "centre_eV": null, "lower_mark_eV": null, "upper_mark_eV": -1.6}, "Br 4p": {"electrons_per_atom": 5.6, "centre_eV": -1.91, "lower_mark_eV": -3.3, "upper_mark_eV": -1.1}}, "shares_within_0.3_eV_of_the_valence_band_top_percent": {"Br 4p": 50, "In 5s": 45, "Sr 4d": 2, "In 5p": 1, "the rest": 2}, "shares_within_0.3_eV_of_the_conduction_band_bottom_percent": {"In 5p": 26, "Br 4p": 16, "Sr 4d": 5, "In 5s": 1, "the rest": 52}, "shares_of_the_highest_filled_state_percent": {"Br 4p": 51, "In 5s": 47, "In 5p": 1, "the rest": 1}, "shares_of_the_lowest_empty_state_percent": {"In 5p": 24, "Br 4p": 13, "Sr 4d": 5, "In 5s": 2, "the rest": 56}}, "structure": {"cell": {"a": 9.474, "b": 12.765, "c": 10.364, "beta": 112.01}, "sites": [["Sr", "4a", 0, 0, 0], ["Cd", "4e", 0, 0.3244, 0.25], ["In", "4e", 0, 0.6513, 0.25], ["Br", "4e", 0, 0.8907, 0.25], ["Br", "8f", 0.1417, 0.2086, 0.129], ["Br", "8f", 0.1764, 0.4328, 0.4635]], "relaxed_in": "r²SCAN+rVV10", "starting_structure": "a calculated one from the Alexandria database"}, "ground_state": {"method": "r²SCAN+rVV10", "program": "our DFT code", "energy_above_hull_meV_per_atom": 89, "magnetic_order": "none"}, "notes_on_the_results": {"notes": ["Part of In 5p lies far down, among the s bands, which pull its lower mark down to −14.2 eV, and can pull its centre too, which comes out at −4.21 eV, so neither is given as a value.", "The rest of the states lies in shells that aren't named, such as most elements' outer s, or in no orbital, as between the atoms. At the conduction-band bottom it is so large that the named shells are a poor description. Most metals' empty p shells aren't projected on, so their neighbours' counts and shares take in part of that weight."]}, "run_times": {"this_property": ["Our DFT code, r²SCAN+rVV10 single point with density of states, 2 runs (16 atoms, 48 k-points, 384-point k-mesh for the density of states): 78 s to 1.7 min each on 16 vCPUs (Intel Xeon).", "Of these, the runs added for the analysis of the shells (methods run: r²SCAN+rVV10) used 21 vCPU-minutes.", "Of these, the runs added for the analysis of the band edges (methods run: r²SCAN+rVV10) used 27 vCPU-minutes.", "A calculation may also rest on runs that weren't added for it."]}}